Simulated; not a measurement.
{"formula": "Pd4Au7", "space_group": "P-1", "property": "Mössbauer parameters", "of": {"nucleus": "197Au"}, "method": {"name": "r²SCAN", "program": "dft", "known_error": "Those of linear gold(I) were 11 to 38% too small, and those of square-planar gold(III) up to 1.9 mm/s off, most of all where the measured one is near zero."}, "notes": ["Spin–orbit coupling is left out, which can move the gradients at and beside Au. In our tests it moved some heavy elements' by next to nothing, and Bi's in Bi₂Se₃ by over half."], "caution": "Some of these results are doubtful; see the notes after them.", "structure": {"cell": {"a": 4.941, "b": 4.958, "c": 7.564, "alpha": 90.09, "beta": 83.92, "gamma": 80.43}, "sites": [["Pd", "2i", 0.1817, 0.6373, 0.2727], ["Pd", "2i", 0.456, 0.0922, 0.1816], ["Au", "1a", 0, 0, 0], ["Au", "2i", 0.0855, 0.8177, 0.6386], ["Au", "2i", 0.2772, 0.45, 0.9102], ["Au", "2i", 0.365, 0.2722, 0.5459]], "relaxed_in": "r²SCAN", "starting_structure": "a guess, made by putting other elements into another crystal's structure, and relaxing or resizing it with learned potentials"}, "values": {"sites": {"Au1": {"isomer_shift_mm_per_s": null, "quadrupole_splitting_mm_per_s": 0.23, "Vzz_1e21_V_per_m2": 2.18, "asymmetry": 0.26, "Vzz_axis": "at 58° to its shortest bond (to Au)"}, "Au2": {"isomer_shift_mm_per_s": null, "quadrupole_splitting_mm_per_s": 0.14, "Vzz_1e21_V_per_m2": 1.22, "asymmetry": 0.62, "Vzz_axis": "at 89° to its shortest bond (to Pd)"}, "Au3": {"isomer_shift_mm_per_s": null, "quadrupole_splitting_mm_per_s": -0.13, "Vzz_1e21_V_per_m2": -1.25, "asymmetry": 0.2, "Vzz_axis": "at 14° to its shortest bond (to Au)"}, "Au4": {"isomer_shift_mm_per_s": null, "quadrupole_splitting_mm_per_s": -0.21, "Vzz_1e21_V_per_m2": -1.97, "asymmetry": 0.42, "Vzz_axis": "at 34° to its shortest bond (to Au)"}}}, "ground_state": {"method": "r²SCAN", "program": "dft", "energy_above_hull_meV_per_atom": 0, "magnetic_order": "none"}, "notes_on_the_results": {"notes": ["The parameters are for atoms at rest. Velocities are for the γ ray of 77.3 keV. The splitting has the sign of eQVzz, for the ground level's tabulated quadrupole moment Q of +547 mb (Stone, IAEA, INDC(NDS)-0833, 2021). A site's number counts its element's sites in the structure's order.", "At Au1 the isomer shift comes out as −0.03 mm/s.", "At Au1, a coarser mesh of k-points changes the quadrupole splitting by 0.03 mm/s.", "At Au2 the isomer shift comes out as −0.19 mm/s.", "At Au2, a coarser mesh of k-points changes the quadrupole splitting by 0.03 mm/s.", "At Au3 the isomer shift comes out as −0.02 mm/s.", "At Au3, a coarser mesh of k-points changes the quadrupole splitting by 0.03 mm/s.", "At Au4 the isomer shift comes out as −0.19 mm/s.", "At Au4, a coarser mesh of k-points changes the quadrupole splitting by 0.03 mm/s.", "By Löwdin's projections in the DFT code, Au1's d orbitals hold 9.75 electrons, and dxy + dx²−y² − (dxz + dyz)/2 − dz² is 0.00, with z along the axis of Vzz; Au3's d orbitals hold 9.75 electrons, and dxy + dx²−y² − (dxz + dyz)/2 − dz² is 0.00, with z along the axis of Vzz; Au4's d orbitals hold 9.76 electrons, and dxy + dx²−y² − (dxz + dyz)/2 − dz² is 0.00, with z along the axis of Vzz. These counts move charge from anions to cations, so they compare only between sites with like neighbours, and to about 0.03 electron. A positive imbalance makes Vzz more positive, but uneven p orbitals, which aren't counted, often outweigh it.", "The isomer shift is against a source in Pt, from the density at the nucleus by a straight line that is fitted to the measured shifts of 12 sites. It misses those by nearly a fifth of their range, so the shift isn't given as a value."]}, "run_times": {"this_property": ["r²SCAN single point with electric field gradients (11 atoms, 1,080 k-points): 1.8 min on 16 vCPUs (Intel Xeon).", "r²SCAN single point with electric field gradients on a coarser k-mesh as a check (11 atoms, 540 k-points): 28 s on 16 vCPUs (Intel Xeon).", "r²SCAN single point (11 atoms, 540 k-points): 33 s on 16 vCPUs (AMD EPYC).", "Together these used 45 vCPU-minutes."]}}